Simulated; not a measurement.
{"formula": "Ti2Cr", "space_group": "Cmcm", "property": "altermagnetism and spin splitting", "method": {"name": "r²SCAN", "program": "dft", "known_error": "Its classing of a given order agreed with a second analysis for all 137 antiferromagnets in our tests, so it is as sure as the calculated order and structure."}, "notes": ["These values belong to the calculated collinear order, which may well not be the real one, and another order would have others.", "The remaining notes are on the crystal's structure and ground state.", "r²SCAN puts the magnetic metals Cr, Fe and Co too low in energy beside many of their compounds, so one that has been made can seem unstable, most of all where that element is among its competing phases.", "r²SCAN can give a metal moments that are too large, or that the real one lacks, and can choose the wrong order.", "r²SCAN's large moments on Cr made several metals' volumes over 5% too large in our tests."], "caution": "The crystal's structure or ground state is in some doubt; see the notes after the results.", "structure": {"cell": {"a": 3.19, "b": 13.687, "c": 4.512}, "sites": [["Ti", "4c", 0, 0.086, 0.25], ["Ti", "4c", 0, 0.7509, 0.25], ["Cr", "4c", 0, 0.4206, 0.25]], "relaxed_in": "r²SCAN", "starting_structure": "a calculated one from the Open Quantum Materials Database"}, "values": {"is_altermagnet": false, "largest_spin_moment_within_a_sphere_μB": 3.23}, "ground_state": {"method": "r²SCAN", "program": "dft", "energy_above_hull_meV_per_atom": 78, "magnetic_order": "antiferromagnetic"}, "notes_on_the_results": {"notes": ["In the calculated order, spins are opposed in all of the Cr–Cr pairs at 3.13 Å and in all at 3.19 Å. The real crystal's pattern can be another.", "It isn't an altermagnet, since a translation takes one spin's atoms to the other's, which makes the two spins' bands the same at every k-point. None of the orders that were searched is one.", "The remaining notes are on the crystal's structure and ground state.", "In its magnetic order, a distortion strains the crystal by up to 0.5% and shifts atoms by up to 0.04 Å, which is averaged out in the structure that is given."]}}